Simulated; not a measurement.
{"step": "SiFI3* → SiFI2* + I*", "face": "IrSi(011)", "about": "Part of a network of reactions for the thermal atomic layer deposition of IrSi on itself. The slab was cut from the crystal at rev-vdW-DF2's lattice (a = 5.556, b = 3.295, c = 6.265 Å), and is 7.4 Å thick, with its lowest 50% of atoms held and Si outermost. In rev-vdW-DF2 it had the lowest surface energy, by only 1 to 3%, of 38 endings of 9 low-index faces that aren't polar, each in its smallest cell, at chemical potentials midway between those of the film's equilibria with its two neighbouring solids. In rev-vdW-DF2's tests of this slab with Cl, CO and an adatom, a finer k-mesh than the energies' moved an energy of adsorption by up to 0.03 eV (1.6%), and more held layers by 0.07 eV (4.1%), where the percentages are of those energies' mean size.", "method": "Plane-wave PAW DFT in our DFT code. rev-vdW-DF2 made the structures and vibrations, from starts that learned potentials proposed, and r²SCAN+rVV10, optB88-vdW and RPBE are single points on those structures. optB88-vdW is close kin to rev-vdW-DF2, so their agreement shows little, and RPBE has no dispersion, so it binds large fragments too weakly. A star marks what is adsorbed. Each fragment is alone in its cell on a clean face, where a film that grows is crowded and rough. Energies are electronic, with no zero-point energy unless they say so. The slab is Ir48Si48, with its lowest 48 atoms held, in a cell of 1.57 nm² by 25 Å, with a dipole correction. Its k-mesh is 2×2 shifted for structures and 2×2 shifted for energies, which are extrapolated from a Gaussian smearing of 0.2 eV. Each energy had a search for lower electronic states. rev-vdW-DF2's also tested for a magnet, and the other methods have spin only where it found one. Wavenumbers are with the slab held still, so by the reduced mass the stretch of a bond to one of its atoms is too low, by up to about half where that atom is much the lighter. Reactants and products are each at their lowest found, and apart, from runs that aren't among those timed here. For a metal complex that any cycle doses, a whole silane, H2, O2, O3 and N2O, that is only among the forms in which it lands from the gas. Free molecules and solids were relaxed in rev-vdW-DF2 too, in cells and meshes of their own, and each method has one cutoff for them and the slab. Atoms count as bonded within 1.22 times the sum of their covalent radii plus 0.1 Å, and hollows of different stacking aren't told apart.", "search": "The learned potential PET-MAD began 18 scans and 40 guesses with the bonds half made, and refined the lowest, which it also tried at 24 other places. Another learned potential climbed from 32 copies of the lowest tops. DFT tried 2 of the lowest paths, and a lower one may exist. Moves between sites and conformers are taken to be faster than the step. One calculator jumped between all these structures, which is the likely cause of any warning on its trajectory's energy.", "known_errors": ["Against 15 barriers of small molecules on Ru, Rh, Ir and NiAl, derived from measurements (three are those of functionals that match molecular beams, one of them RPBE), the mean absolute error was 0.41 eV (46% of the mean size) in rev-vdW-DF2, 0.50 (55%) in r²SCAN+rVV10, 0.35 (39%) in optB88-vdW and 0.16 (18%) in RPBE. On average rev-vdW-DF2 put the 7 from the gas 0.56 eV (77%) too low, the 5 splittings on the surface 0.29 eV (31%) too low and the 3 recombinations 0.28 eV (22%) too high. In rev-vdW-DF2, 29 differences between them of over 0.2 eV (0.87 on average) were 58% off, and 86% had the right sign. So rev-vdW-DF2 missed our pass mark (0.2 eV and 25%, with differences under 50% off and 85% right in sign). RPBE met it. Trends between faces are barely tested. No measured case had a halogen, a precursor or a large ligand, or was on Mo or a silicide.", "A random 162 steps were searched again on PET-MAD alone, about three times as hard and from another seed. In rev-vdW-DF2 its top was over 0.1 eV lower (about 14% of a typical barrier) in 24, and that much higher in 11. Only 10 of the lower ones were converged saddles that lead to the products, and those were at most 0.5 eV lower.", "As a test of the program alone, VASP made r²SCAN+rVV10 single points on the same structures for 1099 steps of smaller fragments without spin. Its barriers differed from our DFT code's by a mean 0.004 eV (0.6% of their mean size), and by at most 0.03."], "outcome": "On the lowest proposed path DFT found no saddle, and its start relaxed straight to the products. The top is no stationary point: DFT relaxed it with its reacting coordinates held where PET-MAD's path was highest, and with springs on any other bond within the adsorbate that was about to part.", "reaction_energy_eV": {"rev-vdW-DF2": -1.9, "r²SCAN+rVV10": -2.16, "optB88-vdW": -1.81, "RPBE": -1.85, "range": "0.35 eV, 18% of their mean size (0.35 eV without RPBE)", "signs": "agree"}, "in_rev-vdW-DF2": {"apart": {"SiFI3*": "I to 1 Ir", "SiFI2*": "Si to 1 Ir; I to 1 Si (×2)", "I*": "I to 1 Si"}, "along_the_path": {"top": {"eV_against_the_top_on_the_structures_mesh": 0.0, "parting_Si2–I5_Å": 2.52, "bonded": "I to 1 Si; I to 1 Ir"}, "after": {"eV_against_the_top_on_the_structures_mesh": -0.34, "parting_Si2–I5_Å": 3.45, "bonded": "I to 1 Si (×2); I to 2 Ir and 1 Si"}}, "at_the_top": {"bonds_to_the_slab_Å": {"I4–Si(s)": [3.11], "I5–Ir(s)": [2.89]}, "own_bonds_Å": {"F1–Si2": 1.6, "Si2–I3": 2.48, "Si2–I4": 2.45, "Si2–I5": 2.52}, "bader_charge_e": 0.09, "bader_charges_e": {"F1": -0.85, "Si2": 1.87, "I3": -0.38, "I4": -0.38, "I5": -0.17}, "work_function_eV": {"clean": 4.95, "with_it": 4.67}, "d_band_centre_of_the_bonded_atoms_when_clean_eV": -2.14, "largest_move_of_a_slab_atom_Å": 0.14, "wavenumbers_cm-1": "13 19 24 28 31 55 72 72 100 133 164 191 363 389 842", "structure_Å": "F1 0.00 0.00 5.16; Si2 -0.23 0.31 3.61; I3 0.10 2.74 3.25; I4 -2.55 -0.29 3.06; I5 1.39 -0.92 2.12; Si(s) -1.97 -0.39 0.01; Ir(s) 0.39 -0.08 -0.46"}}, "notes": ["SiFI3* is taken as it lands from the gas, with no full bond from its Si to the slab. A form with one may be much lower, and may be the one in which it lands on another face.", "In RPBE the reactant lies above the free molecule at this structure, so that method's rates here mean little.", "In rev-vdW-DF2, r²SCAN+rVV10, optB88-vdW the top lies below the reactants or the products, so the barrier is only the rise to the higher of those."], "run_times": ["a search for a fragment's poses with the learned potential PET-MAD (101 atoms): 608 s on 16 vCPUs (Intel Xeon).", "a search for a step's saddles with the learned potential PET-MAD (101 atoms): 1,552 s on 16 vCPUs (Intel Xeon).", "rev-vdW-DF2 search for a saddle and its ends in our DFT code, with the learned potential PET-MAD choosing the steps, 2 runs (101 atoms): 606 to 823 s each on 16 vCPUs (AMD EPYC, Intel Xeon).", "rev-vdW-DF2 relaxation of a slab in our DFT code (96 atoms): 55 s on 16 vCPUs (AMD EPYC).", "rev-vdW-DF2 single point on a slab in our DFT code, with a search for lower electronic states, 3 runs (96 to 101 atoms): 29 to 850 s each on 16 vCPUs (AMD EPYC, Intel Xeon).", "r²SCAN+rVV10 single point on a slab in our DFT code, with a search for lower electronic states, 2 runs (96 to 101 atoms): 116 to 151 s each on 16 vCPUs (AMD EPYC).", "optB88-vdW single point on a slab in our DFT code, with a search for lower electronic states, 2 runs (96 to 101 atoms): 31 to 70 s each on 16 vCPUs (AMD EPYC, Intel Xeon).", "RPBE single point on a slab in our DFT code, with a search for lower electronic states, 2 runs (96 to 101 atoms): 21 to 35 s each on 16 vCPUs (AMD EPYC).", "searches for saddles and their ends with a learned potential, and not DFT (101 atoms): 19 s on one shared H100.", "rev-vdW-DF2 force constants of an adsorbate by finite differences in our DFT code (101 atoms): 797 s on 16 vCPUs (Intel Xeon)."]}